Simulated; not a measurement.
{"formula": "Ag6VF12", "space_group": "R-3", "property": "a calculation that gave no result", "of": {"calculation": "the electrons' response", "settings": {"functional": "hse06"}}, "method": {"name": "the electrons' response in HSE06, for the crystal as relaxed in r²SCAN", "program": "dft"}, "notes": ["The remaining notes are on the crystal's structure and ground state.", "r²SCAN can choose the wrong magnetic order, or give one to a crystal that really has none."], "caution": "The crystal's structure or ground state is in some doubt; see the notes after the results.", "structure": {"cell": {"a": 10.059, "c": 9.726}, "sites": [["Ag", "18f", 0.0363, 0.2471, 0.6485], ["V", "3a", 0, 0, 0], ["F", "18f", 0.0169, 0.2276, 0.3947], ["F", "18f", 0.0501, 0.1683, 0.8949]], "relaxed_in": "r²SCAN", "starting_structure": "a calculated one from the Alexandria database"}, "ground_state": {"method": "r²SCAN", "program": "dft", "energy_above_hull_meV_per_atom": 17, "magnetic_order": "antiferromagnetic"}, "notes_on_the_results": {"notes": ["The electrons, or their response, did not reach self-consistency.", "The remaining notes are on the crystal's structure and ground state.", "Without a U, the gap in r²SCAN of a compound with moments on an open d shell can be several times too narrow."]}, "run_times": {"this_calculation": ["HSE06 single point (38 atoms, 3×3×3 k-mesh, spin-polarised): 54 min on 16 vCPUs (Intel Xeon).", "HSE06 DFPT permittivity and Born charges with their ground state, stopped by an error, 2 runs (38 atoms, 3×3×3 k-mesh, spin-polarised): 8.1 to 9.4 h each on 32 vCPUs (Intel Xeon).", "Together these used 574 vCPU-hours."]}}